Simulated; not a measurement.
{"formula": "KNa2UF6", "space_group": "R3", "property": "relaxed structure and formation energy", "method": {"name": "r²SCAN+U (U = 1 eV on uranium)", "program": "dft", "known_error": "On oxides and halides of Ce and uranium in our tests, it missed measured formation enthalpies by 0.04 eV per atom on average."}, "notes": ["A learned potential took the relaxation's first steps, and DFT finished it. No distortion of lower symmetry was looked for, except any that an order of spins or orbitals brings, so the crystal may be unstable against one.", "The values with spin–orbit coupling rest on a further run, with no atom moved and the spins started along c. All the others leave it out.", "The hull is built from a list of measured and predicted phases of these elements, in the same method. Most of those were relaxed by a learned potential and then loosely by DFT, which in a few left the potential's cell as it was.", "The energies of the metals with a U, and of O₂, F₂ and Cl₂, each have a shift that is fitted to measured formation enthalpies.", "In our tests on fluorides of Cr and Co, the method favoured the metal's higher valence by about 0.2 eV per metal atom, which bears on the energy above the hull.", "A label such as Na1 counts that element's sites, in the structure's order.", "The formation energy is relative to bcc K, bcc Na, uranium's fitted energy and F₂'s fitted energy.", "Our list of phases has no other structure of this formula, so none was compared.", "The moments on uranium are the spins alone, without the orbital moment, which opposes the spin and is usually as large or larger. The real moments on uranium, and their order, may be quite different, or they may vanish.", "Uranium has no stable isotope, so this crystal is radioactive.", "The formation energy isn't corrected for spin–orbit coupling.", "In our tests on UO₂, CeO₂ and CeF₃, the gap in r²SCAN+U was about 1 to 3 eV too narrow (against the measured gaps in Chen and Kaltsoyannis, J. Phys. Chem. C 126, 11426, 2022; Lukens et al., Chemical Science, 2023; and Itoh et al., Journal of Luminescence, 2009).", "With spin–orbit coupling a gap in r²SCAN+U is usually too narrow, so it needn't be nearer the real one than the gap without.", "r²SCAN+U can choose the wrong magnetic order, or give one to a crystal that really has none."], "caution": "Some of these results are doubtful; see the notes after them.", "values": {"formation_energy_eV_per_atom": -3.332, "energy_above_hull_meV_per_atom": 81, "band_gap_eV": 1.37, "gap_is_direct": false, "least_direct_gap_eV": 1.4, "density_g_per_cm3": 4.48, "volume_Å3_per_atom": 16.2, "magnetic_order": "ferromagnetic", "kind_of_order_is_decided_in_this_method": false, "net_moment_μB_per_formula_unit": 3.0, "band_gap_with_spin_orbit_eV": 1.17, "dimensions_of_bonding": 3, "is_polar": true, "nearest_neighbours_Å": {"Na–F": 2.23, "U–F": 2.34, "K–F": 2.62}, "neighbours": {"K": "6 F (3 at 2.62 and 3 at 2.73 Å)", "Na1": "6 F (3 at 2.23 and 3 at 2.33 Å) [NaF₆ octahedron, angles 79 to 101°]", "Na2": "6 F (3 at 2.25 and 3 at 2.34 Å) [NaF₆ octahedron, angles 75 to 101°]", "U": "6 F at 2.34 Å", "F1": "2 Na at 2.25 and 2.33 Å, 1 U at 2.34 Å and 1 K at 2.73 Å", "F2": "2 Na at 2.23 and 2.34 Å, 1 U at 2.34 Å and 1 K at 2.62 Å"}, "shortest_distances_of_other_pairs_Å": {"Na–U": 3.33, "K–Na": 3.41}, "lowest_mixture_of_other_formulas": [{"formula": "KUF4", "space_group": "Pnma", "share_of_atoms": 0.6, "formation_energy_eV_per_atom": -3.714, "structure_is_from": "our own calculations"}, {"formula": "NaF", "space_group": "Fm-3m", "share_of_atoms": 0.4, "formation_energy_eV_per_atom": -2.962, "structure_is_from": "the Materials Project"}], "energy_above_that_mixture_meV_per_atom": 81}, "structure": {"cell": {"a": 6.043, "c": 15.369}, "sites": [["K", "3a", 0, 0, 0], ["Na", "3a", 0, 0, 0.222], ["Na", "3a", 0, 0, 0.7298], ["U", "3a", 0, 0, 0.5131], ["F", "9b", 0.0399, 0.6909, 0.7971], ["F", "9b", 0.1005, 0.3682, 0.2879]], "relaxed_in": "r²SCAN+U (U = 1 eV on uranium)", "before_relaxation": {"source": "a calculated one from the Alexandria database", "space_group": "R3", "cell": {"a": 6.139, "c": 15.927}, "sites": [["K", "3a", 0, 0, 0], ["Na", "3a", 0, 0, 0.219], ["Na", "3a", 0, 0, 0.7271], ["U", "3a", 0, 0, 0.5127], ["F", "9b", 0.0261, 0.6739, 0.7923], ["F", "9b", 0.098, 0.371, 0.2823]]}}, "notes_on_the_results": {"notes": ["The lowest orders that were compared lie within 1 meV per magnetic atom of each other, so in this method the crystal would order only below about 10 K, if at all, unless other pairs of spins couple more strongly.", "Through its 6 F, Na1 shares edges with 3 U, and corners with 6 Na (Na–F–Na 137 to 148°). Through its 6 F, Na2 shares a face with 1 U, and corners with 6 Na (Na–F–Na 137 to 148°) and 3 U. Through its 6 F, U shares a face with 1 Na, edges with 3 Na, and corners with 3 Na. That count leaves out K.", "The magnetic order is undecided, since the lowest states are too close to rank with confidence.", "The gap depends on the order: in r²SCAN+U and on the same k-points, another state, with opposed spins and no net moment, has a gap that is 0.08 eV wider.", "Occupations of the f shells' natural orbitals, out of 1 for each spin, with U = 1 eV on uranium: U, majority 0.99 × 2, 0.98, 0.04 × 3, 0.01 and minority 0.04, 0.03 × 2, 0.02 × 3, 0.01. These 5f orbitals are found without spin–orbit coupling, which would mix them, so the real states are combinations of them.", "The electrons with a U may settle in several states, and this is the lowest that a search found in this cell.", "The band gap is indirect, from the zone-boundary point k = (0, 0, 1.5) to Γ. Both edges of the gap belong to the majority spin. The least direct gap within one spin lies at Γ. Here k is in the reciprocal axes of the conventional cell."]}, "run_times": {"relaxation_and_ground_state": ["The learned potential PET-OMat, first guess at the structure, which DFT may not use (10 atoms): 10 s on 4 vCPUs (AMD EPYC).", "r²SCAN+U single point, 8 runs: from 16 s (10 atoms, 4×4×4 k-mesh, light settings) to 4.2 min (10 atoms, 6×6×6 k-mesh, spin-polarised) on 4 vCPUs (Intel Xeon), summing to 10 min.", "r²SCAN+U single point, 3 runs (20 atoms, spin-polarised): from 19 s (32 k-points, light settings) to 46 s (108 k-points) on 16 vCPUs (Intel Xeon), summing to 84 s.", "r²SCAN+U search for the lowest filling of the orbitals, 2 runs (10 atoms, 16 k-points, spin-polarised, light settings): 18 to 89 s each on 4 vCPUs (Intel Xeon).", "r²SCAN+U relaxation (10 atoms, 5×5×5 k-mesh, spin-polarised, 8 steps): 2.6 min on 16 vCPUs (Intel Xeon).", "r²SCAN+U single point with band energies, 2 runs (10 atoms, 6×6×6 k-mesh, spin-polarised): 33 s (bands at 13 k-points) and 43 s (bands at 80 k-points) on 16 vCPUs (Intel Xeon).", "r²SCAN+U single point with band energies (10 atoms, 50 k-points, bands at 12 k-points, spin-polarised): 53 s on 4 vCPUs (Intel Xeon).", "r²SCAN+U+SOC single point with band energies, 2 runs (10 atoms, 50 k-points): 55 s (bands at 12 k-points) and 2.2 min (with a search for the band edges over many further k-points) on 16 vCPUs (Intel Xeon).", "Together these used 3.1 vCPU-hours."]}}